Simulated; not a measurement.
{"formula": "C30H26N8NiO4S6", "space_group": "P-1", "property": "electric field gradients and quadrupole couplings", "method": {"name": "r²SCAN+rVV10", "program": "our DFT code", "known_error": "In our tests on 74 crystals, 83 quadrupole couplings of various elements lay typically 10% from the measured ones, and within 25% four times in five, though small ones can be far off."}, "notes": ["The gradients are for atoms at rest. Vzz is the tensor's principal value of largest size. A coupling is the size of eQVzz/h, for the isotope's tabulated quadrupole moment Q (Stone, IAEA, INDC(NDS)-0833, 2021). A site's number counts its element's sites in the structure's order.", "The gradient at Ni is less sure than the known error says. In our repeats of gradients over 0.3 × 10²¹ V/m² that passed our other checks, our DFT code's and VASP's sizes differed by over a quarter at 17 of 48 sites of Ni and 12 of 44 of Ir, against 4% of all others.", "Our tests had no ²H, and no ¹⁴N in a molecule. Where water or a CH₃, NH₃ or NH₄ group turns, a measured coupling is an average, and can be far smaller."], "caution": "The crystal's structure or ground state is in some doubt; see the notes after the results.", "structure": {"cell": {"a": 7.718, "b": 10.849, "c": 10.705, "alpha": 72.31, "beta": 74.02, "gamma": 74.08}, "sites": [["Ni", "1a", 0, 0, 0], ["C", "2i", 0.0683, 0.2659, 0.8095], ["C", "2i", 0.0799, 0.2856, 0.2016], ["C", "2i", 0.119, 0.0399, 0.2788], ["C", "2i", 0.1457, 0.1563, 0.2938], ["C", "2i", 0.1721, 0.9195, 0.3656], ["C", "2i", 0.2285, 0.1724, 0.7643], ["C", "2i", 0.2246, 0.4546, 0.0295], ["C", "2i", 0.2273, 0.1518, 0.3967], ["C", "2i", 0.2515, 0.9183, 0.4676], ["C", "2i", 0.2805, 0.0323, 0.485], ["C", "2i", 0.3455, 0.4971, 0.9128], ["C", "2i", 0.3394, 0.2342, 0.0168], ["C", "2i", 0.396, 0.5495, 0.2793], ["C", "2i", 0.4631, 0.2726, 0.9001], ["C", "2i", 0.4691, 0.4061, 0.8446], ["O", "2i", 0.2593, 0.6946, 0.554], ["O", "2i", 0.3771, 0.7917, 0.6499], ["N", "2i", 0.0642, 0.3889, 0.7365], ["N", "2i", 0.2231, 0.3247, 0.0801], ["N", "2i", 0.3003, 0.793, 0.5632], ["N", "2i", 0.3405, 0.2266, 0.6558], ["H", "2i", 0.0357, 0.7204, 0.8351], ["H", "2i", 0.0374, 0.3664, 0.2513], ["H", "2i", 0.0527, 0.0434, 0.1999], ["H", "2i", 0.1271, 0.5206, 0.0868], ["H", "2i", 0.1492, 0.829, 0.3562], ["H", "2i", 0.2465, 0.242, 0.4101], ["H", "2i", 0.2663, 0.5526, 0.2539], ["H", "2i", 0.3387, 0.027, 0.568], ["H", "2i", 0.3436, 0.6021, 0.8751], ["H", "2i", 0.3301, 0.132, 0.0617], ["H", "2i", 0.3632, 0.6138, 0.3471], ["H", "2i", 0.4487, 0.4482, 0.3309], ["H", "2i", 0.4454, 0.803, 0.1477], ["S", "2i", 0.0977, 0.7868, 0.0527], ["S", "2i", 0.2507, 0.3858, 0.6157], ["S", "2i", 0.2614, 0.0082, 0.8528]], "relaxed_in": "r²SCAN+rVV10", "starting_structure": "a measured one from the Crystallography Open Database"}, "values": {"sites": {"Ni": {"Vzz_1e21_V_per_m2": -17.1, "asymmetry": 0.23, "isotope": "61Ni", "quadrupole_coupling_size_MHz": 67.1, "highest_NQR_line_MHz": 33.9}, "C1": {"Vzz_1e21_V_per_m2": 1.46, "asymmetry": 0.7}, "C2": {"Vzz_1e21_V_per_m2": 4.16, "asymmetry": 0.31}, "C3": {"Vzz_1e21_V_per_m2": 3.21, "asymmetry": 0.13}, "C4": {"Vzz_1e21_V_per_m2": 2.62, "asymmetry": 0.59}, "C5": {"Vzz_1e21_V_per_m2": 3.25, "asymmetry": 0.23}, "C6": {"Vzz_1e21_V_per_m2": 1.39, "asymmetry": 0.64}, "C7": {"Vzz_1e21_V_per_m2": -3.44, "asymmetry": 0.52}, "C8": {"Vzz_1e21_V_per_m2": 3.06, "asymmetry": 0.04}, "C9": {"Vzz_1e21_V_per_m2": -3.16, "asymmetry": 0.6}, "C10": {"Vzz_1e21_V_per_m2": 3.46, "asymmetry": 0.29}, "C11": {"Vzz_1e21_V_per_m2": 2.94, "asymmetry": 0.13}, "C12": {"Vzz_1e21_V_per_m2": -3.46, "asymmetry": 0.61}, "C13": {"Vzz_1e21_V_per_m2": 1.08, "asymmetry": 0.33}, "C14": {"Vzz_1e21_V_per_m2": 3.01, "asymmetry": 0.14}, "C15": {"Vzz_1e21_V_per_m2": 4.59, "asymmetry": 0.01}, "O1": {"Vzz_1e21_V_per_m2": -22.0, "asymmetry": 0.7, "isotope": "17O", "quadrupole_coupling_size_MHz": 13.6, "highest_NQR_line_MHz": 3.79}, "O2": {"Vzz_1e21_V_per_m2": -22.4, "asymmetry": 0.62, "isotope": "17O", "quadrupole_coupling_size_MHz": 13.9, "highest_NQR_line_MHz": 3.91}, "N1": {"Vzz_1e21_V_per_m2": -6.67, "asymmetry": 0.59, "Vzz_axis": "at 43° to its shortest bond (to C)", "isotope": "14N", "quadrupole_coupling_size_MHz": 3.3, "highest_NQR_line_MHz": 2.96}, "N2": {"Vzz_1e21_V_per_m2": -2.47, "asymmetry": 0.19, "Vzz_axis": "at 87° to its shortest bond (to C)", "isotope": "14N", "quadrupole_coupling_size_MHz": 1.22, "highest_NQR_line_MHz": 0.975}, "N3": {"Vzz_1e21_V_per_m2": -2.53, "asymmetry": 0.08, "Vzz_axis": "at 61° to its shortest bond (to O)", "isotope": "14N", "quadrupole_coupling_size_MHz": 1.25, "highest_NQR_line_MHz": 0.963}, "N4": {"Vzz_1e21_V_per_m2": -6.93, "asymmetry": 0.55, "Vzz_axis": "at 43° to its shortest bond (to C)", "isotope": "14N", "quadrupole_coupling_size_MHz": 3.43, "highest_NQR_line_MHz": 3.04}, "H1": {"Vzz_1e21_V_per_m2": 2.59, "asymmetry": 0.06, "isotope": "2H", "quadrupole_coupling_size_MHz": 0.179, "highest_NQR_line_MHz": 0.137}, "H2": {"Vzz_1e21_V_per_m2": 2.6, "asymmetry": 0.08, "isotope": "2H", "quadrupole_coupling_size_MHz": 0.18, "highest_NQR_line_MHz": 0.139}, "H3": {"Vzz_1e21_V_per_m2": 2.67, "asymmetry": 0.07, "isotope": "2H", "quadrupole_coupling_size_MHz": 0.185, "highest_NQR_line_MHz": 0.142}, "H4": {"Vzz_1e21_V_per_m2": 2.67, "asymmetry": 0.08, "isotope": "2H", "quadrupole_coupling_size_MHz": 0.185, "highest_NQR_line_MHz": 0.142}, "H5": {"Vzz_1e21_V_per_m2": 2.87, "asymmetry": 0.03, "isotope": "2H", "quadrupole_coupling_size_MHz": 0.199, "highest_NQR_line_MHz": 0.151}, "H6": {"Vzz_1e21_V_per_m2": 2.85, "asymmetry": 0.06, "isotope": "2H", "quadrupole_coupling_size_MHz": 0.197, "highest_NQR_line_MHz": 0.151}, "H7": {"Vzz_1e21_V_per_m2": 2.69, "asymmetry": 0.02, "isotope": "2H", "quadrupole_coupling_size_MHz": 0.186, "highest_NQR_line_MHz": 0.14}, "H8": {"Vzz_1e21_V_per_m2": 2.81, "asymmetry": 0.03, "isotope": "2H", "quadrupole_coupling_size_MHz": 0.194, "highest_NQR_line_MHz": 0.147}, "H9": {"Vzz_1e21_V_per_m2": 2.78, "asymmetry": 0.05, "isotope": "2H", "quadrupole_coupling_size_MHz": 0.192, "highest_NQR_line_MHz": 0.147}, "H10": {"Vzz_1e21_V_per_m2": 2.79, "asymmetry": 0.1, "isotope": "2H", "quadrupole_coupling_size_MHz": 0.193, "highest_NQR_line_MHz": 0.15}, "H11": {"Vzz_1e21_V_per_m2": 2.76, "asymmetry": 0.04, "isotope": "2H", "quadrupole_coupling_size_MHz": 0.191, "highest_NQR_line_MHz": 0.145}, "H12": {"Vzz_1e21_V_per_m2": 2.77, "asymmetry": 0.05, "isotope": "2H", "quadrupole_coupling_size_MHz": 0.192, "highest_NQR_line_MHz": 0.146}, "H13": {"Vzz_1e21_V_per_m2": 2.86, "asymmetry": 0.07, "isotope": "2H", "quadrupole_coupling_size_MHz": 0.197, "highest_NQR_line_MHz": 0.152}, "S1": {"Vzz_1e21_V_per_m2": 18.2, "asymmetry": 0.35, "isotope": "33S", "quadrupole_coupling_size_MHz": 30.5, "highest_NQR_line_MHz": 15.6}, "S2": {"Vzz_1e21_V_per_m2": 24.6, "asymmetry": 0.67, "isotope": "33S", "quadrupole_coupling_size_MHz": 41.2, "highest_NQR_line_MHz": 22.1}, "S3": {"Vzz_1e21_V_per_m2": 18.1, "asymmetry": 0.41, "isotope": "33S", "quadrupole_coupling_size_MHz": 30.3, "highest_NQR_line_MHz": 15.6}}}, "ground_state": {"method": "r²SCAN+rVV10", "program": "our DFT code", "energy_above_hull_meV_per_atom": 312, "magnetic_order": "none"}, "notes_on_the_results": {"notes": ["By Löwdin's projections, N1's p orbital along the axis of Vzz holds 1.55 electrons, and the two across it 1.22 each on average; N3's p orbital along the axis of Vzz holds 1.13 electrons, and the two across it 1.06 each on average; N4's p orbital along the axis of Vzz holds 1.56 electrons, and the two across it 1.21 each on average. These counts move charge from anions to cations, so they compare only between sites with like neighbours, and to about 0.03 electron. In our tests such counts followed large changes of a gradient, but not always those of about 10%.", "The remaining notes are on the crystal's structure and ground state.", "Its volume ends 6% smaller than in the measured structure from which it began. The calculation leaves out thermal and zero-point expansion.", "In r²SCAN+rVV10, a gap as narrow as this crystal's is often half the real one, or less."]}, "run_times": {"this_property": ["Our DFT code, r²SCAN+rVV10 single point with electric field gradients (75 atoms, 60 k-points): 44 s on 16 vCPUs (Intel Xeon).", "Our DFT code, r²SCAN+rVV10 single point (75 atoms, 60 k-points): 2.3 min on 16 vCPUs (Intel Xeon).", "Together these used 49 vCPU-minutes."]}}